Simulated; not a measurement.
{"fragment": "CH2CCHNH2", "formula": "C3H5N", "face": "θ-CuAl₂(101)", "about": "Part of a network of reactions for the thermal atomic layer deposition of CuAl2 on itself. The slab was cut from the crystal at rev-vdW-DF2's lattice (a = 6.044, c = 4.870 Å), and is 6.3 Å thick, with its lowest 42% of atoms held and Al and Cu outermost. In rev-vdW-DF2 its surface energy is 20% above that of the lowest face that was tried, (001), at chemical potentials midway between those of the film's equilibria with its two neighbouring solids. In rev-vdW-DF2's tests of this slab with Cl, CO and an adatom, a finer k-mesh than the energies' moved an energy of adsorption by up to 0.03 eV (2.5%), a wider cell (where the site was the same) by 0.01 eV (1.1%), and more held layers by 0.11 eV (10.4%), where the percentages are of those energies' mean size. By rev-vdW-DF2's static energies this ending would take up more Al even at the film's Al-poor limit, so a lone fragment here binds to a face that would probably be partly covered. The film is taken to be this form of the crystal, though it may grow in another, or be amorphous.", "method": "Plane-wave PAW DFT. rev-vdW-DF2 made the structures and vibrations, from starts that learned potentials proposed, and r²SCAN+rVV10, optB88-vdW and RPBE are single points on those structures. optB88-vdW is close kin to rev-vdW-DF2, so their agreement shows little, and RPBE has no dispersion, so it binds large fragments too weakly. A star marks what is adsorbed. Each fragment is alone in its cell on a clean face, where a film that grows is crowded and rough. Energies are electronic, with no zero-point energy unless they say so. The slab is Al48Cu24, with its lowest 30 atoms held, in a cell of 1.41 nm² by 22.5 Å, with a dipole correction. Its k-mesh is 2×2 shifted for structures and 3×3 shifted for energies, which are extrapolated from a Gaussian smearing of 0.2 eV. Each energy had a search for lower electronic states. rev-vdW-DF2's also tested for a magnet, and the other methods have spin only where it found one. Free molecules and solids were relaxed in rev-vdW-DF2 too, in cells and meshes of their own, and each method has one cutoff for them and the slab. Atoms count as bonded within 1.22 times the sum of their covalent radii plus 0.1 Å, and hollows of different stacking aren't told apart. Wavenumbers are with the slab held still, so by the reduced mass the stretch of a bond to one of its atoms is too low, by up to about half where that atom is much the lighter.", "search": "The learned potential PET-MAD relaxed 112 starts, which were made by docking it at random sites. It then tried 64 changes to the lowest. Another learned potential relaxed 144 more starts. DFT relaxed 2 of the proposed structures.", "known_errors": ["Against 9 binding energies of H, O and small molecules on Ru, Rh and Ir, derived from measurements, the mean absolute error was 0.33 eV (29% of the mean size) in rev-vdW-DF2, 0.49 (43%) in r²SCAN+rVV10, 0.33 (29%) in optB88-vdW and 0.29 (25%) in RPBE. In rev-vdW-DF2, all of them were too strong. RPBE's error is mostly that of NH₃ and two alkanes, which it binds too weakly or not at all. In rev-vdW-DF2, 7 differences between them of over 0.2 eV (0.61 on average) were 25% off, and 100% had the right sign. So rev-vdW-DF2 missed our pass mark (0.2 eV and 25%, with differences under 50% off and 85% right in sign). Trends between faces are barely tested. No measured case had a halogen, a precursor or a large ligand, or was on Mo or a compound.", "A random 75 early fragments were searched again, about three times as hard and from another seed. In rev-vdW-DF2 that found a state over 0.1 eV lower (3% of a mean formation energy) in 6 of them, by at most 0.8 eV. The larger ones among them had had about 50 to 65 starts on PET-MAD, where later ones have 112."], "adsorption_energy_eV": {"reaction": "CH2CCHNH2(g) → CH2CCHNH2*", "rev-vdW-DF2": -2.2, "r²SCAN+rVV10": -2.65, "optB88-vdW": -2.18, "RPBE": -1.13, "range": "1.52 eV, 75% of their mean size (0.47 eV without RPBE)", "signs": "agree"}, "formation_energy_eV": {"reaction": "3 CH4(g) + NH3(g) → CH2CCHNH2* + 5 H2(g)", "rev-vdW-DF2": 3.2, "r²SCAN+rVV10": 3.35, "optB88-vdW": 3.15, "RPBE": 4.55, "range": "1.40 eV, 39% of their mean size (0.20 eV without RPBE)", "signs": "agree"}, "desorption": {"about": "Whole, by detailed balance with an ideal gas, assuming that every collision sticks with no barrier, on 15 sites a nm². It may react sooner. The adsorbate's atoms vibrate harmonically on a rigid slab, with imaginary modes and those under 50 cm⁻¹ raised to that, which understates the entropy of what is loosely bound.", "°C": [200, 300, 400], "rev-vdW-DF2_zero_point_change_on_adsorbing_eV": 0.07, "free_energy_of_adsorption_at_10_Pa_eV": {"rev-vdW-DF2": [-0.72, -0.42, -0.12], "r²SCAN+rVV10": [-1.17, -0.87, -0.57], "optB88-vdW": [-0.71, -0.41, -0.11], "RPBE": [0.35, 0.65, 0.95]}, "log10_rate_constant_per_s": {"rev-vdW-DF2": [-3.6, 0.3, 3.0], "r²SCAN+rVV10": [-8.5, -3.7, -0.3], "optB88-vdW": [-3.5, 0.4, 3.2], "RPBE": [7.8, 9.7, 11.1], "range": [16.3, 13.4, 11.4], "range_without_RPBE": [5.0, 4.1, 3.5]}}, "in_rev-vdW-DF2": {"bonded": "C to 1 Al; C to 1 Al and 1 Cu; C to 1 Cu; N to 1 Al", "bonds_to_the_slab_Å": {"C1–Al(s)": [2.03], "C4–Al(s)": [2.05], "C4–Cu(s)": [2.2], "C5–Cu(s)": [2.32], "N7–Al(s)": [2.02]}, "own_bonds_Å": {"C1–H2": 1.1, "C1–H3": 1.1, "C1–C4": 1.49, "C4–C5": 1.38, "C5–H6": 1.09, "C5–N7": 1.48, "N7–H8": 1.03, "N7–H9": 1.03}, "bader_charge_e": -1.49, "bader_charges_e": {"C1": -0.59, "H2": 0.02, "H3": 0.0, "C4": -0.63, "C5": 0.12, "H6": 0.04, "N7": -1.23, "H8": 0.39, "H9": 0.39}, "work_function_eV": {"clean": 4.6, "with_it": 3.92}, "d_band_centre_of_the_bonded_atoms_when_clean_eV": -3.3, "largest_move_of_a_slab_atom_Å": 0.36, "wavenumbers_cm-1": "87 156 186 228 356 379 412 489 517 596 622 733 927 962 1010 1070 1080 1180 1272 1384 1458 1552 2917 2975 3031 3244 3389", "poses_and_their_eV_above_it_on_the_structures_mesh": [["C to 1 Al; C to 1 Al and 1 Cu; C to 1 Cu; N to 1 Al", 0.0], ["C to 1 Al; C to 1 Al and 1 Cu; N to 1 Al", 0.11]], "structure_Å": "C1 0.00 0.00 1.49; H2 1.10 0.10 1.46; H3 -0.31 -0.44 2.45; C4 -0.69 1.28 1.15; C5 -1.87 1.59 1.78; H6 -2.30 1.01 2.61; N7 -2.45 2.94 1.64; H8 -3.18 3.10 2.35; H9 -1.73 3.67 1.78; Al(s) -0.40 -1.21 -0.09; Al(s) 0.02 2.31 -0.47; Cu(s) -2.22 0.67 -0.32; Al(s) -3.30 3.13 -0.18"}, "run_times": ["a search for a fragment's poses with the learned potential PET-MAD (81 atoms): 654 s on 16 vCPUs (AMD EPYC).", "relaxations with a learned potential, and not DFT (81 atoms): 17 s on one shared H100.", "rev-vdW-DF2 relaxation of a slab, 3 runs (72 to 81 atoms): 53 to 99 s each on 16 vCPUs (AMD EPYC, Intel Xeon).", "rev-vdW-DF2 single point on a slab, with a search for lower electronic states, 3 runs (72 to 81 atoms): 18 to 276 s each on 16 vCPUs (AMD EPYC, Intel Xeon).", "r²SCAN+rVV10 single point on a slab, with a search for lower electronic states, 2 runs (72 to 81 atoms): 152 to 178 s each on 16 vCPUs (Intel Xeon).", "optB88-vdW single point on a slab, with a search for lower electronic states, 2 runs (72 to 81 atoms): 28 to 158 s each on 16 vCPUs (AMD EPYC, Intel Xeon).", "RPBE single point on a slab, with a search for lower electronic states, 2 runs (72 to 81 atoms): 21 to 47 s each on 16 vCPUs (AMD EPYC).", "rev-vdW-DF2 force constants of an adsorbate by finite differences in the DFT code, 2 runs (81 atoms): 415 to 653 s each on 16 vCPUs (Intel Xeon)."]}